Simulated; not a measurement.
{"formula": "Sc3RhC4", "space_group": "Immm", "property": "surface energy and work function", "of": {"face": "(0 0 1)", "termination": "Sc, with 2 C at 0.74 Å beneath it as cut"}, "method": {"name": "r²SCAN on a slab", "program": "dft", "known_error": "In our r²SCAN tests, work functions were 0.2 eV too low on average and up to 0.7 (37 faces of 16 crystals), and five elements' mean surface energies within 21% of measurement; compounds' are untested."}, "notes": ["The surface stress is rough: in our test on one face of a metal, it went from 0.8 to 1.9 N/m with the mesh and the thickness.", "The cut breaks 26.3 Sc–C (2.34 Å) and 26.3 Sc–Sc (3.18 Å) bonds per nm², for the two new faces together.", "The slab is bare and stoichiometric. A learned potential (PET-OMat) chose its cut and starting positions, from which r²SCAN relaxed it. A reconstruction may have been missed, and no other thickness was tried.", "The remaining notes are on the crystal's structure and ground state.", "A measured crystal that otherwise matches it is reported with a distortion to a lower symmetry, which the calculated one lacks."], "structure": {"cell": {"a": 3.396, "b": 4.471, "c": 12.209}, "sites": [["Sc", "2a", 0, 0, 0], ["Sc", "4j", 0.5, 0, 0.3109], ["Rh", "2c", 0.5, 0.5, 0], ["C", "8l", 0, 0.3393, 0.3713]], "relaxed_in": "r²SCAN", "starting_structure": "a calculated one from the Materials Project", "slab": {"atoms": 24, "thickness_A": 18.3, "surface_cell": {"a": 3.4, "b": 4.47, "gamma": 90.0}}}, "values": {"surface_energy_J_per_m2": 1.96, "work_function_eV": 1.95, "tensile_surface_stress_averaged_over_directions_N_per_m": 2.1, "outer_atoms_move_out_from_slab_middle_A": {"Sc": -0.12}}, "ground_state": {"method": "r²SCAN", "program": "dft", "energy_above_hull_meV_per_atom": 0, "magnetic_order": "none"}, "run_times": {"this_property": ["The learned potential PET-OMat, first guess at the structure, which DFT may not use (8 atoms): 9 s on 4 vCPUs (AMD EPYC).", "The learned potential PET-OMat, screening and relaxations of candidate slabs, 3 runs (at most 112 atoms): from 45 s (1 face) to 4.1 min (15 faces) on 16 vCPUs, summing to 5.7 min.", "r²SCAN relaxation in a fixed cell, 3 runs (cell with vacuum): from 25 s (24 atoms, 99 k-points, 6 steps) to 68 s (40 atoms, 42 k-points, 7 steps) on 16 vCPUs (AMD EPYC), summing to 2.5 min.", "r²SCAN single point, 6 runs: from 23 s (8 atoms, 2,288 k-points) to 58 s (8 atoms, 2,535 k-points) on 16 vCPUs (AMD EPYC), summing to 4.0 min.", "Together these used 3.3 vCPU-hours.", "These runs were for 3 cuts of its faces together."]}}